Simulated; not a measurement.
{"material": "amorphous Ta₀.₉Nb₀.₁O₂.₅ on GaN", "family": "amorphous insulators on GaN and silicon carbide", "design": {"channel": "GaN", "host": "Ta", "guest": "Nb", "share": 0.1, "nitrogen": 0}, "what": "one periodic stack of amorphous Ta₀.₉Nb₀.₁O₂.₅ and GaN(0001), with two interfaces", "formula": "Ga120Nb3Ta27H18N120O84", "method": "Quenched from the melt with the learned potential PET-MAD, and partly relaxed in r²SCAN with the channel's inner planes held. The barriers use this stack's line-up, HSE06 edges for the channel, and dielectric-dependent PBE0 edges for the vibrating glass. The channel is two mirrored halves, whose backs are capped with hydrogen and face each other across a gap.", "check_against_measurements": {"summary": "Barriers for holes were compared with 18 photoemission values from three groups, mostly of simple oxides on GaN. A change of insulator within one group's values was 0.63 eV off, against 1.03 eV for predicting no change, but among the metal oxides alone it was hardly better than predicting no change. Barriers for electrons failed the same check (1.6 eV off, no better than no change), and oxynitrides, the interface's own dipole and the other properties are unchecked.", "properties": {"barrier for holes": {"bar": "missed, with an error in a change of 0.63 eV, where 0.5 was allowed and predicting no change gives 1.03", "least_change_taken_as_resolved": "0.65 eV"}}, "failed": {"barrier for electrons": "an error in a change of 1.63 eV, against a bar of 0.50 and 1.60 for predicting no change"}}, "known_limit": "Against 12 measured cases on GaN and SiC, ten of this method's conduction edges were within about 0.8 eV, as often high as low. MgO's was about 3 eV too low, and that of an oxide of Al and Ti 1.5 eV too high. So a change in the barrier for electrons between insulators was no better than predicting none.", "caveats": ["By our own rule, a cell is partly crystallised if its cations' strongest Bragg peak is over half a perfect crystal's. Glassy ones have 0.15 to 0.4 of it, and some lie between.", "The hybrid's gaps of these glasses can miss those of real films by about 2 eV either way. Silica's is 9.9 eV against a measured 8.9 (Afanas'ev and Stesmans, 2000), and MgO's barriers on GaN are 2.3 eV for holes and 0.1 for electrons, against a measured 1.2 and 2.8 (Supardan and colleagues, 2019)."], "against_photoemission": "This very pair wasn't compared. In the check's Ta₂O₅ on GaN, the insulator's conduction edge over the channel's valence edge is 0.78 eV above one group's measured value, and the barrier for holes is 0.44 eV above one group's measured value. This design may miss by another amount.", "quench_ps": 13.8, "partly_crystallised": false, "strongest_bragg_peak_of_the_cations": 0.354, "barriers_ev": {"electrons": 0.879, "holes": 1.417}, "r2scan_gap_at_one_k_point_ev": 2.39, "largest_force_left_ev_angstrom": 0.169, "structure_from_learned_potential": {"lattice_angstrom": [[9.567, 5.524, 0.0], [-9.567, 5.524, 0.0], [0.0, 0.0, 46.684]], "sites_fractional": [["Ga", 0.9959, 0.4962, 0.6022], ["Ga", 0.1562, 0.8292, 0.6031], ["Ga", 0.9989, 0.0008, 0.5959], ["Ga", 0.1624, 0.3313, 0.6009], ["Ga", 0.3322, 0.6702, 0.6015], ["Ga", 0.3307, 0.1641, 0.5991], ["Ga", 0.4986, 0.4977, 0.6008], ["Ga", 0.6623, 0.8337, 0.6008], ["Ga", 0.4958, 0.0007, 0.6021], ["Ga", 0.6665, 0.3328, 0.5983], ["Ga", 0.8291, 0.663, 0.6011], ["Ga", 0.8326, 0.1662, 0.6005], ["N", 0.1622, 0.6652, 0.5889], ["N", 0.3257, 0.9924, 0.5878], ["N", 0.1677, 0.1693, 0.5861], ["N", 0.3321, 0.5013, 0.5888], ["N", 0.4984, 0.8358, 0.5873], ["N", 0.4975, 0.3315, 0.5863], ["N", 0.6644, 0.6676, 0.5879], ["N", 0.8278, 0.9983, 0.586], ["N", 0.6639, 0.1635, 0.5874], ["N", 0.8345, 0.501, 0.5866], ["N", 0.9942, 0.8292, 0.5866], ["N", 0.9969, 0.3328, 0.5866], ["Ga", 0.1658, 0.6665, 0.5463], ["Ga", 0.3322, 0.9979, 0.5458], ["Ga", 0.1677, 0.1681, 0.5446], ["Ga", 0.3333, 0.5005, 0.546], ["Ga", 0.4999, 0.834, 0.5456], ["Ga", 0.4997, 0.3333, 0.5449], ["Ga", 0.6669, 0.6672, 0.5457], ["Ga", 0.8315, 0.9998, 0.5447], ["Ga", 0.6662, 0.1655, 0.5454], ["Ga", 0.8345, 0.5006, 0.5452], ["Ga", 0.9996, 0.8317, 0.545], ["Ga", 0.9994, 0.3336, 0.5453], ["N", 0.0, 0.5, 0.5317], ["N", 0.1667, 0.8333, 0.5317], ["N", 0.0, 0.0, 0.5317], ["N", 0.1667, 0.3333, 0.5317], ["N", 0.3333, 0.6667, 0.5317], ["N", 0.3333, 0.1667, 0.5317], ["N", 0.5, 0.5, 0.5317], ["N", 0.6667, 0.8333, 0.5317], ["N", 0.5, 0.0, 0.5317], ["N", 0.6667, 0.3333, 0.5317], ["N", 0.8333, 0.6667, 0.5317], ["N", 0.8333, 0.1667, 0.5317], ["Ga", 0.0, 0.5, 0.4897], ["Ga", 0.1667, 0.8333, 0.4897], ["Ga", 0.0, 0.0, 0.4897], ["Ga", 0.1667, 0.3333, 0.4897], ["Ga", 0.3333, 0.6667, 0.4897], ["Ga", 0.3333, 0.1667, 0.4897], ["Ga", 0.5, 0.5, 0.4897], ["Ga", 0.6667, 0.8333, 0.4897], ["Ga", 0.5, 0.0, 0.4897], ["Ga", 0.6667, 0.3333, 0.4897], ["Ga", 0.8333, 0.6667, 0.4897], ["Ga", 0.8333, 0.1667, 0.4897], ["N", 0.1667, 0.6667, 0.476], ["N", 0.3333, 1.0, 0.476], ["N", 0.1667, 0.1667, 0.476], ["N", 0.3333, 0.5, 0.476], ["N", 0.5, 0.8333, 0.476], ["N", 0.5, 0.3333, 0.476], ["N", 0.6667, 0.6667, 0.476], ["N", 0.8333, 1.0, 0.476], ["N", 0.6667, 0.1667, 0.476], ["N", 0.8333, 0.5, 0.476], ["N", 0.0, 0.8333, 0.476], ["N", 1.0, 0.3333, 0.476], ["Ga", 0.1667, 0.6667, 0.4341], ["Ga", 0.3333, 1.0, 0.4341], ["Ga", 0.1667, 0.1667, 0.4341], ["Ga", 0.3333, 0.5, 0.4341], ["Ga", 0.5, 0.8333, 0.4341], ["Ga", 0.5, 0.3333, 0.4341], ["Ga", 0.6667, 0.6667, 0.4341], ["Ga", 0.8333, 1.0, 0.4341], ["Ga", 0.6667, 0.1667, 0.4341], ["Ga", 0.8333, 0.5, 0.4341], ["Ga", 0.0, 0.8333, 0.4341], ["Ga", 1.0, 0.3333, 0.4341], ["N", 0.0, 0.5, 0.4204], ["N", 0.1667, 0.8333, 0.4204], ["N", 0.0, 0.0, 0.4204], ["N", 0.1667, 0.3333, 0.4204], ["N", 0.3333, 0.6667, 0.4204], ["N", 0.3333, 0.1667, 0.4204], ["N", 0.5, 0.5, 0.4204], ["N", 0.6667, 0.8333, 0.4204], ["N", 0.5, 0.0, 0.4204], ["N", 0.6667, 0.3333, 0.4204], ["N", 0.8333, 0.6667, 0.4204], ["N", 0.8333, 0.1667, 0.4204], ["Ga", 0.0, 0.5, 0.3785], ["Ga", 0.1667, 0.8333, 0.3785], ["Ga", 0.0, 0.0, 0.3785], ["Ga", 0.1667, 0.3333, 0.3785], ["Ga", 0.3333, 0.6667, 0.3785], ["Ga", 0.3333, 0.1667, 0.3785], ["Ga", 0.5, 0.5, 0.3785], ["Ga", 0.6667, 0.8333, 0.3785], ["Ga", 0.5, 0.0, 0.3785], ["Ga", 0.6667, 0.3333, 0.3785], ["Ga", 0.8333, 0.6667, 0.3785], ["Ga", 0.8333, 0.1667, 0.3785], ["N", 0.1667, 0.6667, 0.3648], ["N", 0.3333, 1.0, 0.3648], ["N", 0.1667, 0.1667, 0.3648], ["N", 0.3333, 0.5, 0.3648], ["N", 0.5, 0.8333, 0.3648], ["N", 0.5, 0.3333, 0.3648], ["N", 0.6667, 0.6667, 0.3648], ["N", 0.8333, 1.0, 0.3648], ["N", 0.6667, 0.1667, 0.3648], ["N", 0.8333, 0.5, 0.3648], ["N", 0.0, 0.8333, 0.3648], ["N", 1.0, 0.3333, 0.3648], ["H", 0.3333, 1.0, 0.3429], ["H", 0.1667, 0.1667, 0.3429], ["H", 0.3333, 0.5, 0.3429], ["H", 0.5, 0.8333, 0.3429], ["H", 0.6667, 0.6667, 0.3429], ["H", 0.6667, 0.1667, 0.3429], ["H", 0.8333, 0.5, 0.3429], ["H", 0.0, 0.8333, 0.3429], ["H", 1.0, 0.3333, 0.3429], ["Ga", 0.9998, 0.5127, 0.9996], ["Ga", 0.172, 0.8423, 0.0008], ["Ga", 0.0039, 0.0067, 0.999], ["Ga", 0.1711, 0.3406, 0.997], ["Ga", 0.3336, 0.6712, 0.001], ["Ga", 0.34, 0.1704, 0.9992], ["Ga", 0.5019, 0.4982, 0.0026], ["Ga", 0.6643, 0.8343, 0.001], ["Ga", 0.5025, 0.0009, 0.9986], ["Ga", 0.6703, 0.3359, 0.004], ["Ga", 0.8332, 0.6732, 0.0015], ["Ga", 0.8385, 0.1718, 0.0007], ["N", 0.1677, 0.6736, 0.0141], ["N", 0.3414, 0.0063, 0.0142], ["N", 0.1721, 0.1735, 0.0127], ["N", 0.3352, 0.5036, 0.0132], ["N", 0.5007, 0.8365, 0.0146], ["N", 0.5007, 0.3327, 0.0157], ["N", 0.6657, 0.6693, 0.0151], ["N", 0.8346, 0.0004, 0.0133], ["N", 0.6693, 0.1649, 0.014], ["N", 0.8343, 0.5072, 0.0152], ["N", 0.0024, 0.8395, 0.0137], ["N", 0.0051, 0.3454, 0.0126], ["Ga", 0.1666, 0.6676, 0.0556], ["Ga", 0.3353, 0.0014, 0.0555], ["Ga", 0.1679, 0.1681, 0.0547], ["Ga", 0.3328, 0.4999, 0.0552], ["Ga", 0.5002, 0.8341, 0.0557], ["Ga", 0.4991, 0.3325, 0.0566], ["Ga", 0.6666, 0.6671, 0.0562], ["Ga", 0.8338, 0.9996, 0.0553], ["Ga", 0.6665, 0.1648, 0.0556], ["Ga", 0.8342, 0.5014, 0.0563], ["Ga", 0.0006, 0.8347, 0.0554], ["Ga", 0.0016, 0.3356, 0.0548], ["N", 0.0, 0.5, 0.0693], ["N", 0.1667, 0.8333, 0.0693], ["N", 0.0, 0.0, 0.0693], ["N", 0.1667, 0.3333, 0.0693], ["N", 0.3333, 0.6667, 0.0693], ["N", 0.3333, 0.1667, 0.0693], ["N", 0.5, 0.5, 0.0693], ["N", 0.6667, 0.8333, 0.0693], ["N", 0.5, 0.0, 0.0693], ["N", 0.6667, 0.3333, 0.0693], ["N", 0.8333, 0.6667, 0.0693], ["N", 0.8333, 0.1667, 0.0693], ["Ga", 0.0, 0.5, 0.1113], ["Ga", 0.1667, 0.8333, 0.1113], ["Ga", 0.0, 0.0, 0.1113], ["Ga", 0.1667, 0.3333, 0.1113], ["Ga", 0.3333, 0.6667, 0.1113], ["Ga", 0.3333, 0.1667, 0.1113], ["Ga", 0.5, 0.5, 0.1113], ["Ga", 0.6667, 0.8333, 0.1113], ["Ga", 0.5, 0.0, 0.1113], ["Ga", 0.6667, 0.3333, 0.1113], ["Ga", 0.8333, 0.6667, 0.1113], ["Ga", 0.8333, 0.1667, 0.1113], ["N", 0.1667, 0.6667, 0.125], ["N", 0.3333, 1.0, 0.125], ["N", 0.1667, 0.1667, 0.125], ["N", 0.3333, 0.5, 0.125], ["N", 0.5, 0.8333, 0.125], ["N", 0.5, 0.3333, 0.125], ["N", 0.6667, 0.6667, 0.125], ["N", 0.8333, 1.0, 0.125], ["N", 0.6667, 0.1667, 0.125], ["N", 0.8333, 0.5, 0.125], ["N", 0.0, 0.8333, 0.125], ["N", 1.0, 0.3333, 0.125], ["Ga", 0.1667, 0.6667, 0.1669], ["Ga", 0.3333, 1.0, 0.1669], ["Ga", 0.1667, 0.1667, 0.1669], ["Ga", 0.3333, 0.5, 0.1669], ["Ga", 0.5, 0.8333, 0.1669], ["Ga", 0.5, 0.3333, 0.1669], ["Ga", 0.6667, 0.6667, 0.1669], ["Ga", 0.8333, 1.0, 0.1669], ["Ga", 0.6667, 0.1667, 0.1669], ["Ga", 0.8333, 0.5, 0.1669], ["Ga", 0.0, 0.8333, 0.1669], ["Ga", 1.0, 0.3333, 0.1669], ["N", 0.0, 0.5, 0.1806], ["N", 0.1667, 0.8333, 0.1806], ["N", 0.0, 0.0, 0.1806], ["N", 0.1667, 0.3333, 0.1806], ["N", 0.3333, 0.6667, 0.1806], ["N", 0.3333, 0.1667, 0.1806], ["N", 0.5, 0.5, 0.1806], ["N", 0.6667, 0.8333, 0.1806], ["N", 0.5, 0.0, 0.1806], ["N", 0.6667, 0.3333, 0.1806], ["N", 0.8333, 0.6667, 0.1806], ["N", 0.8333, 0.1667, 0.1806], ["Ga", 0.0, 0.5, 0.2225], ["Ga", 0.1667, 0.8333, 0.2225], ["Ga", 0.0, 0.0, 0.2225], ["Ga", 0.1667, 0.3333, 0.2225], ["Ga", 0.3333, 0.6667, 0.2225], ["Ga", 0.3333, 0.1667, 0.2225], ["Ga", 0.5, 0.5, 0.2225], ["Ga", 0.6667, 0.8333, 0.2225], ["Ga", 0.5, 0.0, 0.2225], ["Ga", 0.6667, 0.3333, 0.2225], ["Ga", 0.8333, 0.6667, 0.2225], ["Ga", 0.8333, 0.1667, 0.2225], ["N", 0.1667, 0.6667, 0.2362], ["N", 0.3333, 1.0, 0.2362], ["N", 0.1667, 0.1667, 0.2362], ["N", 0.3333, 0.5, 0.2362], ["N", 0.5, 0.8333, 0.2362], ["N", 0.5, 0.3333, 0.2362], ["N", 0.6667, 0.6667, 0.2362], ["N", 0.8333, 1.0, 0.2362], ["N", 0.6667, 0.1667, 0.2362], ["N", 0.8333, 0.5, 0.2362], ["N", 0.0, 0.8333, 0.2362], ["N", 1.0, 0.3333, 0.2362], ["H", 0.3333, 1.0, 0.2581], ["H", 0.1667, 0.1667, 0.2581], ["H", 0.3333, 0.5, 0.2581], ["H", 0.5, 0.8333, 0.2581], ["H", 0.6667, 0.6667, 0.2581], ["H", 0.6667, 0.1667, 0.2581], ["H", 0.8333, 0.5, 0.2581], ["H", 0.0, 0.8333, 0.2581], ["H", 1.0, 0.3333, 0.2581], ["O", 0.3358, 0.1439, 0.6379], ["O", 0.3071, 0.7824, 0.8204], ["O", 0.588, 0.6152, 0.7519], ["O", 0.816, 0.6324, 0.6412], ["O", 0.1791, 0.1971, 0.9195], ["O", 0.9491, 0.5298, 0.9046], ["O", 0.1338, 0.326, 0.6393], ["Ta", 0.547, 0.3105, 0.9385], ["O", 0.3192, 0.339, 0.6796], ["Ta", 0.2365, 0.9177, 0.7236], ["O", 0.2919, 0.8207, 0.752], ["O", 0.6222, 0.7938, 0.9616], ["Ta", 0.453, 0.8147, 0.9359], ["O", 0.1567, 0.4548, 0.691], ["O", 0.9872, 0.5855, 0.9635], ["O", 0.6745, 0.752, 0.8546], ["O", 0.2092, 0.8868, 0.858], ["Ta", 0.6375, 0.6497, 0.9408], ["O", 0.9349, 0.9646, 0.856], ["Ta", 0.5773, 0.201, 0.7586], ["O", 0.67, 0.5601, 0.8024], ["O", 0.2979, 0.3914, 0.7383], ["O", 0.8599, 0.2939, 0.6946], ["Nb", 0.2761, 0.7497, 0.8645], ["O", 0.632, 0.304, 0.7937], ["Ta", 0.4925, 0.5995, 0.8534], ["O", 0.5927, 0.2104, 0.9131], ["O", 0.324, 0.6953, 0.9626], ["O", 0.3907, 0.9184, 0.6907], ["O", 0.744, 0.0412, 0.861], ["Ta", 0.9293, 0.9309, 0.7523], ["O", 0.1272, 0.5725, 0.8647], ["O", 0.9849, 0.0034, 0.6346], ["O", 0.6817, 0.3496, 0.6371], ["O", 0.7863, 0.3025, 0.8667], ["O", 0.5382, 0.8077, 0.7806], ["O", 0.8599, 0.2282, 0.9094], ["O", 0.8105, 0.9686, 0.7307], ["O", 0.4346, 0.7369, 0.863], ["O", 0.5401, 0.4551, 0.8515], ["O", 0.9543, 0.1344, 0.6875], ["Ta", 0.4069, 0.0974, 0.6683], ["O", 0.4443, 0.6874, 0.692], ["O", 0.8805, 0.174, 0.9631], ["O", 0.1159, 0.158, 0.8086], ["O", 0.7186, 0.7491, 0.9075], ["O", 0.4457, 0.3705, 0.9129], ["Nb", 0.3365, 0.471, 0.7011], ["O", 0.0425, 0.1305, 0.7561], ["O", 0.9125, 0.0274, 0.9097], ["O", 0.1045, 0.3792, 0.91], ["O", 0.0994, 0.8093, 0.6419], ["O", 0.8943, 0.8577, 0.6799], ["Ta", 0.4784, 0.8335, 0.6682], ["Ta", 0.669, 0.1225, 0.8874], ["O", 0.7038, 0.1516, 0.7436], ["Ta", 0.3343, 0.0694, 0.8669], ["Ta", 0.0686, 0.1468, 0.846], ["O", 0.0359, 0.0462, 0.9597], ["Ta", 0.0136, 0.3454, 0.6643], ["O", 0.2532, 0.0437, 0.6931], ["O", 0.5008, 0.97, 0.9591], ["O", 0.6577, 0.3906, 0.7411], ["O", 0.5304, 0.4934, 0.6395], ["O", 0.3744, 0.1847, 0.9593], ["O", 0.4981, 0.0409, 0.7868], ["Ta", 0.6452, 0.4566, 0.6619], ["O", 0.0245, 0.8235, 0.9203], ["O", 0.1493, 0.4081, 0.7857], ["O", 0.0905, 0.7642, 0.7018], ["O", 0.8076, 0.5625, 0.6911], ["O", 0.488, 0.0318, 0.87], ["O", 0.7135, 0.5181, 0.9256], ["O", 0.1929, 0.9131, 0.9642], ["O", 0.8531, 0.1587, 0.6402], ["O", 0.6638, 0.8598, 0.6419], ["O", 0.1775, 0.3519, 0.9576], ["Ta", 0.3023, 0.4126, 0.9163], ["O", 0.8528, 0.7381, 0.7366], ["O", 0.5274, 0.4792, 0.9638], ["O", 0.4452, 0.6117, 0.9266], ["O", 0.6781, 0.3304, 0.9656], ["O", 0.0278, 0.2864, 0.8561], ["Ta", 0.7935, 0.119, 0.7117], ["O", 0.359, 0.7197, 0.6398], ["Ta", 0.3983, 0.8506, 0.7858], ["Ta", 0.915, 0.6308, 0.9324], ["O", 0.4635, 0.6016, 0.8145], ["O", 0.3041, 0.0549, 0.9072], ["O", 0.8164, 0.7049, 0.9625], ["O", 0.4093, 0.1023, 0.7396], ["O", 0.323, 0.7922, 0.9063], ["Ta", 0.6297, 0.6928, 0.788], ["O", 0.5418, 0.2702, 0.6824], ["O", 0.2252, 0.1655, 0.8639], ["O", 0.818, 0.8542, 0.7855], ["O", 0.6279, 0.9419, 0.908], ["O", 0.4397, 0.19, 0.8358], ["Ta", 0.9997, 0.1946, 0.9333], ["O", 0.4903, 0.0091, 0.6424], ["O", 0.9901, 0.4724, 0.6421], ["O", 0.3311, 0.4731, 0.8781], ["O", 0.1092, 0.9354, 0.7467], ["Nb", 0.1996, 0.294, 0.7735], ["Ta", 0.6977, 0.5632, 0.7263], ["Ta", 0.8524, 0.9933, 0.6586], ["O", 0.5649, 0.5272, 0.6977], ["Ta", 0.1612, 0.0067, 0.9355], ["O", 0.3816, 0.3326, 0.7917], ["Ta", 0.5265, 0.3625, 0.8156], ["Ta", 0.9656, 0.7419, 0.6711], ["O", 0.6704, 0.9932, 0.6856], ["Ta", 0.9691, 0.3895, 0.8822], ["Ta", 0.7754, 0.9109, 0.8818]]}, "structure_after_r2scan": {"lattice_angstrom": [[9.567, 5.524, 0.0], [-9.567, 5.524, 0.0], [0.0, 0.0, 46.684]], "sites_fractional": [["Ga", 0.9994, 0.496, 0.6024], ["Ga", 0.1592, 0.8293, 0.6034], ["Ga", 0.001, 0.9999, 0.5964], ["Ga", 0.166, 0.3313, 0.601], ["Ga", 0.3373, 0.6726, 0.6028], ["Ga", 0.3337, 0.1632, 0.5999], ["Ga", 0.5015, 0.4974, 0.6011], ["Ga", 0.6659, 0.835, 0.601], ["Ga", 0.5001, 0.0007, 0.6021], ["Ga", 0.6688, 0.3325, 0.5986], ["Ga", 0.832, 0.6627, 0.6013], ["Ga", 0.836, 0.1667, 0.6011], ["N", 0.1661, 0.6655, 0.5894], ["N", 0.3288, 0.992, 0.5879], ["N", 0.1708, 0.1685, 0.5865], ["N", 0.3354, 0.5024, 0.5891], ["N", 0.5018, 0.8361, 0.5872], ["N", 0.4998, 0.3311, 0.5865], ["N", 0.6673, 0.6678, 0.5881], ["N", 0.831, 0.9995, 0.586], ["N", 0.6679, 0.1644, 0.5874], ["N", 0.8374, 0.5008, 0.5868], ["N", 0.997, 0.8286, 0.5867], ["N", 0.0002, 0.3328, 0.5868], ["Ga", 0.1666, 0.6666, 0.5467], ["Ga", 0.3325, 0.9979, 0.546], ["Ga", 0.1681, 0.1681, 0.5449], ["Ga", 0.3337, 0.5009, 0.5463], ["Ga", 0.5002, 0.834, 0.5457], ["Ga", 0.4998, 0.3331, 0.5451], ["Ga", 0.6672, 0.6674, 0.5458], ["Ga", 0.8319, 0.0, 0.5449], ["Ga", 0.6668, 0.1656, 0.5456], ["Ga", 0.8349, 0.5006, 0.5453], ["Ga", 0.9999, 0.8316, 0.5452], ["Ga", 0.9997, 0.3334, 0.5455], ["N", 0.0, 0.5, 0.5317], ["N", 0.1667, 0.8333, 0.5317], ["N", 0.0, 0.0, 0.5317], ["N", 0.1667, 0.3333, 0.5317], ["N", 0.3333, 0.6667, 0.5317], ["N", 0.3333, 0.1667, 0.5317], ["N", 0.5, 0.5, 0.5317], ["N", 0.6667, 0.8333, 0.5317], ["N", 0.5, 0.0, 0.5317], ["N", 0.6667, 0.3333, 0.5317], ["N", 0.8333, 0.6667, 0.5317], ["N", 0.8333, 0.1667, 0.5317], ["Ga", 0.0, 0.5, 0.4897], ["Ga", 0.1667, 0.8333, 0.4897], ["Ga", 0.0, 0.0, 0.4897], ["Ga", 0.1667, 0.3333, 0.4897], ["Ga", 0.3333, 0.6667, 0.4897], ["Ga", 0.3333, 0.1667, 0.4897], ["Ga", 0.5, 0.5, 0.4897], ["Ga", 0.6667, 0.8333, 0.4897], ["Ga", 0.5, 0.0, 0.4897], ["Ga", 0.6667, 0.3333, 0.4897], ["Ga", 0.8333, 0.6667, 0.4897], ["Ga", 0.8333, 0.1667, 0.4897], ["N", 0.1667, 0.6667, 0.476], ["N", 0.3333, 1.0, 0.476], ["N", 0.1667, 0.1667, 0.476], ["N", 0.3333, 0.5, 0.476], ["N", 0.5, 0.8333, 0.476], ["N", 0.5, 0.3333, 0.476], ["N", 0.6667, 0.6667, 0.476], ["N", 0.8333, 1.0, 0.476], ["N", 0.6667, 0.1667, 0.476], ["N", 0.8333, 0.5, 0.476], ["N", 0.0, 0.8333, 0.476], ["N", 1.0, 0.3333, 0.476], ["Ga", 0.1667, 0.6667, 0.4341], ["Ga", 0.3333, 1.0, 0.4341], ["Ga", 0.1667, 0.1667, 0.4341], ["Ga", 0.3333, 0.5, 0.4341], ["Ga", 0.5, 0.8333, 0.4341], ["Ga", 0.5, 0.3333, 0.4341], ["Ga", 0.6667, 0.6667, 0.4341], ["Ga", 0.8333, 1.0, 0.4341], ["Ga", 0.6667, 0.1667, 0.4341], ["Ga", 0.8333, 0.5, 0.4341], ["Ga", 0.0, 0.8333, 0.4341], ["Ga", 1.0, 0.3333, 0.4341], ["N", 0.0, 0.5, 0.4204], ["N", 0.1667, 0.8333, 0.4204], ["N", 0.0, 0.0, 0.4204], ["N", 0.1667, 0.3333, 0.4204], ["N", 0.3333, 0.6667, 0.4204], ["N", 0.3333, 0.1667, 0.4204], ["N", 0.5, 0.5, 0.4204], ["N", 0.6667, 0.8333, 0.4204], ["N", 0.5, 0.0, 0.4204], ["N", 0.6667, 0.3333, 0.4204], ["N", 0.8333, 0.6667, 0.4204], ["N", 0.8333, 0.1667, 0.4204], ["Ga", 0.0, 0.5, 0.3785], ["Ga", 0.1667, 0.8333, 0.3785], ["Ga", 0.0, 0.0, 0.3785], ["Ga", 0.1667, 0.3333, 0.3785], ["Ga", 0.3333, 0.6667, 0.3785], ["Ga", 0.3333, 0.1667, 0.3785], ["Ga", 0.5, 0.5, 0.3785], ["Ga", 0.6667, 0.8333, 0.3785], ["Ga", 0.5, 0.0, 0.3785], ["Ga", 0.6667, 0.3333, 0.3785], ["Ga", 0.8333, 0.6667, 0.3785], ["Ga", 0.8333, 0.1667, 0.3785], ["N", 0.1667, 0.6667, 0.3648], ["N", 0.3333, 1.0, 0.3648], ["N", 0.1667, 0.1667, 0.3648], ["N", 0.3333, 0.5, 0.3648], ["N", 0.5, 0.8333, 0.3648], ["N", 0.5, 0.3333, 0.3648], ["N", 0.6667, 0.6667, 0.3648], ["N", 0.8333, 1.0, 0.3648], ["N", 0.6667, 0.1667, 0.3648], ["N", 0.8333, 0.5, 0.3648], ["N", 0.0, 0.8333, 0.3648], ["N", 1.0, 0.3333, 0.3648], ["H", 0.3333, 1.0, 0.3429], ["H", 0.1667, 0.1667, 0.3429], ["H", 0.3333, 0.5, 0.3429], ["H", 0.5, 0.8333, 0.3429], ["H", 0.6667, 0.6667, 0.3429], ["H", 0.6667, 0.1667, 0.3429], ["H", 0.8333, 0.5, 0.3429], ["H", 0.0, 0.8333, 0.3429], ["H", 1.0, 0.3333, 0.3429], ["Ga", 0.9975, 0.5093, 0.999], ["Ga", 0.1696, 0.8397, 0.0007], ["Ga", 0.0005, 0.0034, 0.9987], ["Ga", 0.1689, 0.3381, 0.9966], ["Ga", 0.331, 0.6673, 0.0007], ["Ga", 0.337, 0.1675, 0.9988], ["Ga", 0.4991, 0.4949, 0.0024], ["Ga", 0.661, 0.8298, 0.0007], ["Ga", 0.4993, 0.9963, 0.9979], ["Ga", 0.6673, 0.3325, 0.0036], ["Ga", 0.8303, 0.6693, 0.0014], ["Ga", 0.836, 0.1686, 0.0002], ["N", 0.1652, 0.6708, 0.0136], ["N", 0.339, 0.0037, 0.0137], ["N", 0.1689, 0.1705, 0.0121], ["N", 0.3326, 0.5002, 0.0131], ["N", 0.4981, 0.8331, 0.0143], ["N", 0.4982, 0.3294, 0.0155], ["N", 0.6634, 0.666, 0.015], ["N", 0.8319, 0.9974, 0.0129], ["N", 0.6667, 0.1615, 0.0134], ["N", 0.8322, 0.5035, 0.0148], ["N", 0.9999, 0.8369, 0.0133], ["N", 0.0031, 0.3419, 0.012], ["Ga", 0.1662, 0.6672, 0.0555], ["Ga", 0.3352, 0.0013, 0.0553], ["Ga", 0.1675, 0.1678, 0.0545], ["Ga", 0.3325, 0.4995, 0.0552], ["Ga", 0.4998, 0.8339, 0.0556], ["Ga", 0.4989, 0.3321, 0.0564], ["Ga", 0.6663, 0.6668, 0.0562], ["Ga", 0.8333, 0.9992, 0.0552], ["Ga", 0.6661, 0.1643, 0.0554], ["Ga", 0.8339, 0.501, 0.0561], ["Ga", 0.0002, 0.8344, 0.0554], ["Ga", 0.0014, 0.3353, 0.0546], ["N", 0.0, 0.5, 0.0693], ["N", 0.1667, 0.8333, 0.0693], ["N", 0.0, 0.0, 0.0693], ["N", 0.1667, 0.3333, 0.0693], ["N", 0.3333, 0.6667, 0.0693], ["N", 0.3333, 0.1667, 0.0693], ["N", 0.5, 0.5, 0.0693], ["N", 0.6667, 0.8333, 0.0693], ["N", 0.5, 0.0, 0.0693], ["N", 0.6667, 0.3333, 0.0693], ["N", 0.8333, 0.6667, 0.0693], ["N", 0.8333, 0.1667, 0.0693], ["Ga", 0.0, 0.5, 0.1113], ["Ga", 0.1667, 0.8333, 0.1113], ["Ga", 0.0, 0.0, 0.1113], ["Ga", 0.1667, 0.3333, 0.1113], ["Ga", 0.3333, 0.6667, 0.1113], ["Ga", 0.3333, 0.1667, 0.1113], ["Ga", 0.5, 0.5, 0.1113], ["Ga", 0.6667, 0.8333, 0.1113], ["Ga", 0.5, 0.0, 0.1113], ["Ga", 0.6667, 0.3333, 0.1113], ["Ga", 0.8333, 0.6667, 0.1113], ["Ga", 0.8333, 0.1667, 0.1113], ["N", 0.1667, 0.6667, 0.125], ["N", 0.3333, 1.0, 0.125], ["N", 0.1667, 0.1667, 0.125], ["N", 0.3333, 0.5, 0.125], ["N", 0.5, 0.8333, 0.125], ["N", 0.5, 0.3333, 0.125], ["N", 0.6667, 0.6667, 0.125], ["N", 0.8333, 1.0, 0.125], ["N", 0.6667, 0.1667, 0.125], ["N", 0.8333, 0.5, 0.125], ["N", 0.0, 0.8333, 0.125], ["N", 1.0, 0.3333, 0.125], ["Ga", 0.1667, 0.6667, 0.1669], ["Ga", 0.3333, 1.0, 0.1669], ["Ga", 0.1667, 0.1667, 0.1669], ["Ga", 0.3333, 0.5, 0.1669], ["Ga", 0.5, 0.8333, 0.1669], ["Ga", 0.5, 0.3333, 0.1669], ["Ga", 0.6667, 0.6667, 0.1669], ["Ga", 0.8333, 1.0, 0.1669], ["Ga", 0.6667, 0.1667, 0.1669], ["Ga", 0.8333, 0.5, 0.1669], ["Ga", 0.0, 0.8333, 0.1669], ["Ga", 1.0, 0.3333, 0.1669], ["N", 0.0, 0.5, 0.1806], ["N", 0.1667, 0.8333, 0.1806], ["N", 0.0, 0.0, 0.1806], ["N", 0.1667, 0.3333, 0.1806], ["N", 0.3333, 0.6667, 0.1806], ["N", 0.3333, 0.1667, 0.1806], ["N", 0.5, 0.5, 0.1806], ["N", 0.6667, 0.8333, 0.1806], ["N", 0.5, 0.0, 0.1806], ["N", 0.6667, 0.3333, 0.1806], ["N", 0.8333, 0.6667, 0.1806], ["N", 0.8333, 0.1667, 0.1806], ["Ga", 0.0, 0.5, 0.2225], ["Ga", 0.1667, 0.8333, 0.2225], ["Ga", 0.0, 0.0, 0.2225], ["Ga", 0.1667, 0.3333, 0.2225], ["Ga", 0.3333, 0.6667, 0.2225], ["Ga", 0.3333, 0.1667, 0.2225], ["Ga", 0.5, 0.5, 0.2225], ["Ga", 0.6667, 0.8333, 0.2225], ["Ga", 0.5, 0.0, 0.2225], ["Ga", 0.6667, 0.3333, 0.2225], ["Ga", 0.8333, 0.6667, 0.2225], ["Ga", 0.8333, 0.1667, 0.2225], ["N", 0.1667, 0.6667, 0.2362], ["N", 0.3333, 1.0, 0.2362], ["N", 0.1667, 0.1667, 0.2362], ["N", 0.3333, 0.5, 0.2362], ["N", 0.5, 0.8333, 0.2362], ["N", 0.5, 0.3333, 0.2362], ["N", 0.6667, 0.6667, 0.2362], ["N", 0.8333, 1.0, 0.2362], ["N", 0.6667, 0.1667, 0.2362], ["N", 0.8333, 0.5, 0.2362], ["N", 0.0, 0.8333, 0.2362], ["N", 1.0, 0.3333, 0.2362], ["H", 0.3333, 1.0, 0.2581], ["H", 0.1667, 0.1667, 0.2581], ["H", 0.3333, 0.5, 0.2581], ["H", 0.5, 0.8333, 0.2581], ["H", 0.6667, 0.6667, 0.2581], ["H", 0.6667, 0.1667, 0.2581], ["H", 0.8333, 0.5, 0.2581], ["H", 0.0, 0.8333, 0.2581], ["H", 1.0, 0.3333, 0.2581], ["O", 0.3486, 0.1436, 0.6384], ["O", 0.2916, 0.7771, 0.8204], ["O", 0.5661, 0.5915, 0.7479], ["O", 0.8201, 0.6309, 0.6415], ["O", 0.1639, 0.1866, 0.9178], ["O", 0.927, 0.5073, 0.9036], ["O", 0.1424, 0.3241, 0.6396], ["Ta", 0.535, 0.2991, 0.9376], ["O", 0.3266, 0.3458, 0.6794], ["Ta", 0.2166, 0.9355, 0.7263], ["O", 0.2554, 0.8268, 0.7549], ["O", 0.6155, 0.783, 0.9617], ["Ta", 0.4378, 0.7996, 0.9348], ["O", 0.1756, 0.4688, 0.6893], ["O", 0.9791, 0.5683, 0.9618], ["O", 0.6426, 0.7117, 0.8605], ["O", 0.1794, 0.8615, 0.8582], ["Ta", 0.6253, 0.6391, 0.9403], ["O", 0.8951, 0.9362, 0.8526], ["Ta", 0.576, 0.189, 0.758], ["O", 0.621, 0.5254, 0.799], ["O", 0.2663, 0.3732, 0.7373], ["O", 0.8865, 0.2924, 0.6977], ["Nb", 0.254, 0.7309, 0.8641], ["O", 0.6, 0.2816, 0.7929], ["Ta", 0.4602, 0.5707, 0.8543], ["O", 0.5742, 0.192, 0.9129], ["O", 0.3161, 0.6748, 0.9619], ["O", 0.4126, 0.9272, 0.6904], ["O", 0.7117, 0.0139, 0.8598], ["Ta", 0.8956, 0.917, 0.7569], ["O", 0.106, 0.5514, 0.8635], ["O", 0.9844, 0.9982, 0.6347], ["O", 0.6856, 0.3468, 0.6373], ["O", 0.764, 0.2831, 0.8653], ["O", 0.4701, 0.7466, 0.7733], ["O", 0.8375, 0.2064, 0.9073], ["O", 0.777, 0.9179, 0.7309], ["O", 0.4106, 0.7164, 0.8616], ["O", 0.4922, 0.4148, 0.8487], ["O", 0.9742, 0.1312, 0.6877], ["Ta", 0.422, 0.0964, 0.6687], ["O", 0.4601, 0.6891, 0.692], ["O", 0.8704, 0.1664, 0.9621], ["O", 0.0366, 0.0999, 0.7992], ["O", 0.7342, 0.7475, 0.9099], ["O", 0.4322, 0.3614, 0.9125], ["Nb", 0.3472, 0.4755, 0.7017], ["O", 0.9702, 0.1379, 0.7479], ["O", 0.9005, 0.0164, 0.907], ["O", 0.0809, 0.3619, 0.9098], ["O", 0.1037, 0.8097, 0.6425], ["O", 0.8923, 0.8522, 0.68], ["Ta", 0.499, 0.8407, 0.6691], ["Ta", 0.6475, 0.1068, 0.8852], ["O", 0.7076, 0.1483, 0.7417], ["Ta", 0.3024, 0.0471, 0.8642], ["Ta", 0.0219, 0.1124, 0.8393], ["O", 0.024, 0.0334, 0.9584], ["Ta", 0.0261, 0.3488, 0.6647], ["O", 0.263, 0.0469, 0.6931], ["O", 0.4859, 0.954, 0.9585], ["O", 0.6635, 0.3856, 0.7413], ["O", 0.5367, 0.4911, 0.6395], ["O", 0.3621, 0.1751, 0.9586], ["O", 0.5089, 0.0195, 0.7834], ["Ta", 0.6522, 0.457, 0.6621], ["O", 0.0153, 0.807, 0.9201], ["O", 0.1202, 0.389, 0.7854], ["O", 0.0874, 0.777, 0.7044], ["O", 0.8158, 0.5653, 0.6923], ["O", 0.4636, 0.0206, 0.8689], ["O", 0.6965, 0.5026, 0.9248], ["O", 0.1859, 0.9013, 0.9633], ["O", 0.8614, 0.163, 0.6409], ["O", 0.67, 0.8633, 0.6415], ["O", 0.1751, 0.3467, 0.9568], ["Ta", 0.2835, 0.3936, 0.9176], ["O", 0.8505, 0.7296, 0.7442], ["O", 0.5135, 0.47, 0.9635], ["O", 0.4454, 0.6099, 0.9235], ["O", 0.6641, 0.3194, 0.9651], ["O", 0.9989, 0.2579, 0.8537], ["Ta", 0.8311, 0.1227, 0.7166], ["O", 0.3739, 0.7267, 0.6407], ["Ta", 0.3735, 0.8349, 0.7846], ["Ta", 0.9006, 0.614, 0.9321], ["O", 0.4373, 0.5863, 0.8152], ["O", 0.2814, 0.0476, 0.9046], ["O", 0.8076, 0.6854, 0.9623], ["O", 0.4022, 0.1034, 0.7414], ["O", 0.3041, 0.7749, 0.9058], ["Ta", 0.5857, 0.6629, 0.7851], ["O", 0.5527, 0.2693, 0.683], ["O", 0.18, 0.1287, 0.8558], ["O", 0.7639, 0.8306, 0.7879], ["O", 0.6088, 0.9197, 0.9072], ["O", 0.3991, 0.1512, 0.8307], ["Ta", 0.9806, 0.1777, 0.9314], ["O", 0.5067, 0.0137, 0.642], ["O", 0.9972, 0.4713, 0.6423], ["O", 0.301, 0.4506, 0.8788], ["O", 0.0936, 0.9734, 0.7466], ["Nb", 0.1537, 0.2712, 0.7693], ["Ta", 0.703, 0.5575, 0.7275], ["Ta", 0.8575, 0.9974, 0.6597], ["O", 0.5722, 0.5179, 0.6976], ["Ta", 0.1472, 0.9905, 0.935], ["O", 0.3244, 0.2955, 0.7907], ["Ta", 0.4783, 0.3298, 0.8126], ["Ta", 0.9682, 0.7425, 0.6714], ["O", 0.6992, 0.9947, 0.6876], ["Ta", 0.9498, 0.3702, 0.8809], ["Ta", 0.7504, 0.8884, 0.8821]]}, "definitions": "The barrier for holes is the channel's valence edge less the insulator's, and that for electrons is the insulator's conduction edge less the channel's. By our own rule, the glass's valence edge passes over one filled level for every 20 anions, which in oxides usually puts it 0.2 to 0.7 eV under the highest, and with nitrogen can put it further. Its conduction edge passes over up to as many empty levels that are spread over fewer than ten atoms.", "run_times": ["r²SCAN and HSE06 on the channel's crystal (4 atoms): 11 s on 16 vCPUs (Intel Xeon).", "melt, quench and vibrations of the glass with PET-MAD, 6 runs (98 atoms): 965 to 2,458 s each on 4 vCPUs (AMD EPYC, Intel Xeon).", "r²SCAN relaxation of the glass in the DFT code, 6 runs (98 atoms): 195 to 579 s each on 16 vCPUs (AMD EPYC, Intel Xeon).", "levels of the glass in the DFT code, once with HSE06 and twice with dielectric-dependent PBE0, 6 runs (98 atoms): 255 to 442 s each on 16 vCPUs (AMD EPYC, Intel Xeon).", "melt and quench of the insulator on the channel with PET-MAD, 10 runs (282 atoms): 638 to 1,809 s each on 16 vCPUs (AMD EPYC, Intel Xeon).", "r²SCAN relaxation of the stack in the DFT code, 10 runs (372 atoms): 343 to 1,352 s each on 16 vCPUs (AMD EPYC, Intel Xeon)."]}